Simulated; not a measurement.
{"material": "amorphous SiO₂/largely crystalline HfO₂ with an oxide layer of 50% Ba and 50% Yb", "family": "dipole layers between amorphous silica and largely crystalline hafnia", "design": {"dopant": "Ba", "codopant": "Yb", "share": 50}, "added_cations_1e14_per_cm2": {"Ba": 3.63, "Yb": 3.63}, "method": "Learned potentials made this structure. NEP89 quenched the two films, and PET-MAD relaxed them, and then, with every mass set to 25 u, melted the middle of the stack at 5000 K, held it at 3200 K for 4.5 ps, cooled it to 1400 K in 9 ps and then to 100 K, and relaxed it. r²SCAN in VASP at 420 eV (PAW, Γ point, dipole correction) then relaxed it for up to 12 steps, towards 0.12 eV/Å. Atoms tagged 0 stayed where the potentials put them, and those tagged 2 moved as one body. A threshold shift is the vacuum step of a blank, which is the same stack with a layer of HfO₂, less this stack's. The learned potential is poor for open 4f shells, so it melted Lu in place of Yb, and only the DFT relaxation tells the two apart. There Yb is trivalent, with its 4f electrons held in the core, so their levels are left out of the gap. Our DFT code has no PAW file of Eu, Gd or Yb with 4f in the core, so VASP calculated these cells. The undoped ones are our DFT code's.", "check_against_measurements": "This method missed its check: for six elements, differences between mean shifts were 0.32 V off, where 0.25 was allowed and predicting no change gives 0.44. That supports a large change's direction, and not its size. The other quantities are unchecked. No measured shift was compared for Ba. No measured shift was compared for Yb.", "limits": "There is no silicon channel, gate metal or fixed charge, and the layer was put at the interface by hand. The potentials have no explicit long-range electrostatics. PET-MAD's energies favour large dipoles more than r²SCAN's do, so it probably exaggerates differences between layers. The slab's free faces can set its gap. The melt's height is fixed by an assumed volume for each oxide, which the added thickness mostly repeats.", "note": "This is one small glass. Its step scatters from glass to glass by 0.6 to 1.2 V, depending on the layer, so only the mean of many is a prediction. A state's shares are of its weight inside VASP's PAW spheres, and another division would give other shares.", "zero_of_the_shifts": "The blank only adds HfO₂ to HfO₂, which should shift nothing, yet its vacuum step lies 0.26 ± 0.05 V from that of the stack with no layer, for an unknown cause. So the zero of these shifts is unsure by about that much, and those from the blank were mostly more negative than the measured ones.", "threshold_shift_of_all_cells_V": {"mean": -0.922, "standard_error": 0.08, "cells": 127, "mean_from_the_stack_with_no_layer": -0.654}, "r2SCAN": {"vacuum_step_hafnia_less_silica_eV": -0.96, "slab_gap_eV": 4.278, "highest_filled_state_shares": {"O": 0.84, "Si": 0.0, "Hf": 0.05, "Ba": 0.01, "Yb": 0.09}, "lowest_empty_state_shares": {"O": 0.15, "Si": 0.0, "Hf": 0.85, "Ba": 0.0, "Yb": 0.0}, "threshold_shift_V": -0.717, "largest_force_left_eV_per_angstrom": 0.213, "dopants": {"Ba": {"effective_coordination_number": 5.42, "oxygen_bond_angstrom": 2.691, "share_of_its_oxygens_on_Si": 0.75, "share_of_its_oxygens_on_Hf": 0.4}, "Yb": {"effective_coordination_number": 5.33, "oxygen_bond_angstrom": 2.211, "share_of_its_oxygens_on_Si": 0.52, "share_of_its_oxygens_on_Hf": 0.48}}, "Si_O_Si_bridges": 39, "oxygens_on_one_Si": 18, "O_O_bonds": 0}, "structure_from_the_learned_potentials": {"cell_angstrom": [10.5, 10.5, 29.0], "elements": "O O O O Si O O Si Si Si O O Si O O O O Si Si O O O O O Si Si O Si O O O O O Si Si Si O Si Si Si Si O O O O O O Si O O O O O O O O O O Si Si Si O O Si O O Si O O O Si O O O Hf O O Hf O O O Hf O O Hf O Hf Hf O O O O Hf Hf Hf O O O Hf Hf O O O O O O O Hf Hf Hf Hf O O Hf Hf O O O O Hf O O Hf Hf O Hf O Hf O O O Hf O O O O O O Hf O O O O O O Ba O Yb O O Yb Yb Yb Ba O O Ba O O O Ba O", "tags": "010010111110011101101110100110101000000001110010011010100001000001101110212112121222212221121112211222222211111112221111121121121212121222221211111111111111111111", "positions_angstrom": [[6.782, 2.084, 7.241], [10.436, 6.869, 12.45], [2.41, 1.189, 8.038], [6.141, 0.869, 5.001], [3.812, 7.781, 16.962], [6.708, 7.78, 6.27], [8.26, 8.031, 11.6], [10.404, 0.682, 14.899], [3.248, 2.652, 10.875], [6.882, 8.764, 12.173], [6.136, 2.291, 15.18], [4.824, 8.987, 5.122], [7.979, 6.825, 6.688], [7.72, 2.874, 12.636], [4.738, 5.93, 9.884], [3.716, 6.134, 12.434], [10.348, 5.186, 7.923], [2.718, 0.308, 9.352], [9.552, 6.434, 8.887], [9.706, 1.882, 7.644], [4.542, 1.754, 11.545], [10.271, 7.365, 10.005], [8.772, 5.592, 10.101], [5.014, 4.557, 7.438], [5.325, 0.609, 10.65], [10.426, 5.354, 6.308], [1.465, 5.712, 5.856], [5.909, 3.933, 15.395], [1.984, 9.377, 9.185], [2.702, 5.34, 8.134], [2.407, 3.368, 11.989], [10.083, 3.88, 5.751], [4.426, 4.296, 14.841], [9.359, 0.531, 8.478], [7.016, 2.098, 5.628], [4.957, 0.007, 5.729], [5.346, 5.989, 5.18], [6.513, 0.741, 8.098], [1.21, 9.049, 7.762], [5.143, 7.518, 5.789], [9.977, 2.309, 6.097], [7.207, 9.601, 13.528], [2.212, 1.358, 10.491], [6.075, 4.579, 16.869], [9.336, 6.486, 5.812], [7.905, 10.429, 8.117], [4.165, 10.321, 9.844], [2.366, 6.455, 7.007], [0.948, 1.643, 5.762], [6.307, 10.046, 11.297], [6.161, 1.379, 9.527], [7.331, 5.355, 6.877], [0.495, 9.686, 14.981], [8.602, 1.874, 5.288], [3.791, 3.491, 9.595], [1.222, 7.476, 7.552], [6.362, 3.542, 5.228], [3.753, 7.246, 6.652], [2.174, 0.802, 6.442], [5.028, 6.16, 11.537], [5.979, 4.816, 6.158], [10.334, 9.829, 8.037], [5.356, 10.391, 7.327], [4.13, 4.898, 8.754], [1.809, 9.721, 6.414], [7.014, 4.678, 14.425], [7.28, 4.427, 12.839], [3.577, 0.885, 5.622], [9.594, 0.818, 10.039], [6.05, 4.921, 11.91], [9.209, 6.628, 11.41], [8.545, 7.534, 8.007], [7.641, 5.556, 22.172], [9.659, 4.494, 16.342], [2.39, 6.676, 22.469], [5.865, 9.332, 19.72], [2.593, 4.088, 19.817], [9.392, 1.424, 22.47], [9.438, 2.035, 20.235], [7.639, 8.083, 21.98], [8.022, 9.5, 18.039], [4.14, 4.092, 23.569], [4.131, 2.835, 21.986], [5.89, 8.048, 23.932], [2.389, 1.427, 22.47], [1.317, 7.113, 14.766], [5.892, 6.674, 22.464], [4.139, 9.341, 23.567], [2.392, 5.242, 23.999], [9.046, 0.902, 15.79], [9.479, 7.05, 16.08], [0.637, 8.082, 21.983], [6.159, 5.609, 18.58], [0.861, 3.489, 16.371], [2.364, 0.29, 18.551], [5.893, 5.24, 23.992], [0.638, 2.833, 21.988], [2.472, 9.415, 19.984], [7.76, 8.453, 19.709], [5.891, 1.425, 22.469], [9.391, 2.797, 23.94], [2.387, 8.049, 23.938], [5.89, 10.489, 23.995], [2.391, 10.491, 23.996], [4.139, 0.31, 22.177], [7.639, 2.832, 21.985], [8.003, 4.619, 18.996], [9.245, 5.815, 17.861], [7.471, 2.854, 19.819], [0.781, 2.95, 19.888], [4.286, 8.237, 19.901], [2.363, 6.878, 20.251], [1.267, 4.385, 14.607], [0.64, 9.338, 23.567], [7.641, 9.337, 23.565], [9.391, 10.487, 23.997], [5.598, 4.029, 19.649], [4.463, 6.873, 18.211], [5.829, 6.806, 20.345], [0.597, 8.148, 16.303], [0.323, 7.047, 18.296], [7.641, 0.308, 22.178], [2.006, 5.675, 18.611], [4.149, 2.69, 19.855], [9.389, 8.046, 23.935], [0.516, 8.36, 19.908], [2.408, 4.444, 17.081], [7.642, 4.091, 23.565], [5.852, 1.642, 20.391], [9.389, 5.24, 23.994], [0.759, 9.637, 17.911], [0.641, 4.089, 23.572], [2.315, 1.545, 20.317], [5.889, 2.8, 23.937], [3.888, 1.558, 18.205], [0.641, 0.306, 22.177], [0.642, 5.555, 22.178], [2.389, 2.799, 23.942], [9.392, 6.674, 22.465], [4.132, 8.085, 21.983], [9.522, 9.651, 20.063], [4.139, 5.558, 22.177], [9.38, 7.06, 20.337], [3.784, 9.277, 17.663], [0.262, 4.571, 18.786], [3.292, 2.272, 14.077], [1.092, 1.7, 15.389], [7.72, 1.18, 14.016], [7.586, 6.986, 18.22], [8.59, 5.395, 12.568], [9.379, 0.541, 18.283], [10.156, 5.842, 14.357], [3.136, 5.988, 14.417], [6.019, 0.245, 17.224], [4.334, 7.517, 15.506], [5.784, 7.584, 11.909], [10.108, 2.93, 11.278], [9.895, 1.013, 13.366], [7.694, 1.823, 18.228], [0.873, 1.874, 18.156], [0.206, 9.386, 11.682], [2.307, 7.218, 17.124]]}, "structure_after_r2SCAN": {"cell_angstrom": [10.5, 10.5, 29.0], "elements": "O O O O Si O O Si Si Si O O Si O O O O Si Si O O O O O Si Si O Si O O O O O Si Si Si O Si Si Si Si O O O O O O Si O O O O O O O O O O Si Si Si O O Si O O Si O O O Si O O O Hf O O Hf O O O Hf O O Hf O Hf Hf O O O O Hf Hf Hf O O O Hf Hf O O O O O O O Hf Hf Hf Hf O O Hf Hf O O O O Hf O O Hf Hf O Hf O Hf O O O Hf O O O O O O Hf O O O O O O Ba O Yb O O Yb Yb Yb Ba O O Ba O O O Ba O", "tags": "010010111110011101101110100110101000000001110010011010100001000001101110212112121222212221121112211222222211111112221111121121121212121222221211111111111111111111", "positions_angstrom": [[6.782, 2.084, 7.241], [10.235, 6.448, 12.355], [2.41, 1.189, 8.038], [6.141, 0.869, 5.001], [3.488, 7.367, 16.395], [6.708, 7.78, 6.27], [8.16, 7.916, 11.577], [10.288, 0.191, 14.584], [3.35, 2.69, 10.987], [6.779, 8.614, 12.17], [5.958, 1.926, 14.866], [4.824, 8.987, 5.122], [7.979, 6.825, 6.688], [7.543, 2.686, 12.376], [4.778, 6.014, 9.742], [3.424, 6.137, 12.076], [10.348, 5.186, 7.923], [2.702, 0.352, 9.385], [9.522, 6.394, 8.855], [9.706, 1.882, 7.644], [4.612, 1.711, 11.581], [10.262, 7.265, 9.966], [8.61, 5.557, 9.961], [5.014, 4.557, 7.438], [5.347, 0.566, 10.653], [10.426, 5.354, 6.308], [1.465, 5.712, 5.856], [5.642, 3.551, 15.082], [1.977, 9.41, 9.189], [2.702, 5.34, 8.134], [2.598, 3.366, 12.196], [10.083, 3.88, 5.751], [4.165, 3.796, 14.467], [9.359, 0.531, 8.478], [7.016, 2.098, 5.628], [4.957, 0.007, 5.729], [5.346, 5.989, 5.18], [6.513, 0.741, 8.098], [1.21, 9.049, 7.762], [5.143, 7.518, 5.789], [9.977, 2.309, 6.097], [7.005, 9.376, 13.586], [2.272, 1.44, 10.536], [5.7, 4.144, 16.558], [9.336, 6.486, 5.812], [7.905, 10.429, 8.117], [4.148, 10.326, 9.862], [2.366, 6.455, 7.007], [0.948, 1.643, 5.762], [6.29, 9.974, 11.325], [6.174, 1.35, 9.538], [7.331, 5.355, 6.877], [0.178, 9.122, 14.578], [8.602, 1.874, 5.288], [3.813, 3.543, 9.68], [1.222, 7.476, 7.552], [6.362, 3.542, 5.228], [3.753, 7.246, 6.652], [2.174, 0.802, 6.442], [4.859, 6.117, 11.404], [5.979, 4.816, 6.158], [10.334, 9.829, 8.037], [5.356, 10.391, 7.327], [4.13, 4.898, 8.754], [1.809, 9.721, 6.414], [6.776, 4.363, 14.211], [6.981, 4.193, 12.597], [3.577, 0.885, 5.622], [9.627, 0.787, 10.034], [5.688, 4.731, 11.789], [8.983, 6.444, 11.346], [8.545, 7.534, 8.007], [7.307, 5.069, 21.683], [9.241, 4.045, 16.15], [2.055, 6.188, 21.98], [5.522, 8.841, 19.24], [2.309, 3.565, 19.206], [9.057, 0.936, 21.981], [9.112, 1.548, 19.754], [7.305, 7.595, 21.491], [7.726, 9.076, 17.619], [3.805, 3.604, 23.08], [3.797, 2.348, 21.497], [5.556, 7.56, 23.443], [2.055, 0.939, 21.981], [0.949, 6.318, 14.624], [5.557, 6.186, 21.975], [3.804, 8.853, 23.078], [2.058, 4.754, 23.51], [9.023, 0.663, 15.532], [9.092, 6.656, 15.831], [0.302, 7.594, 21.494], [5.816, 5.181, 18.223], [0.34, 2.903, 15.87], [2.053, -0.167, 17.946], [5.558, 4.752, 23.504], [0.303, 2.345, 21.499], [2.217, 8.926, 19.357], [7.449, 8.036, 19.266], [5.556, 0.937, 21.98], [9.056, 2.309, 23.452], [2.053, 7.561, 23.449], [5.555, 10.001, 23.506], [2.056, 10.003, 23.508], [3.805, -0.178, 21.688], [7.305, 2.345, 21.496], [7.624, 4.19, 18.663], [8.894, 5.398, 17.629], [7.113, 2.382, 19.354], [0.467, 2.472, 19.43], [3.955, 7.74, 19.45], [2.062, 6.375, 19.774], [0.305, 3.584, 14.012], [0.305, 8.85, 23.078], [7.306, 8.849, 23.077], [9.056, 9.999, 23.508], [5.25, 3.53, 19.2], [4.338, 6.647, 17.648], [5.417, 6.3, 19.919], [0.3, 7.603, 15.964], [0.028, 6.588, 17.889], [7.306, -0.18, 21.69], [1.635, 5.168, 18.138], [3.832, 2.171, 19.368], [9.055, 7.558, 23.446], [0.228, 7.92, 19.432], [1.798, 4.027, 16.45], [7.307, 3.603, 23.076], [5.523, 1.136, 19.91], [9.055, 4.752, 23.506], [0.392, 9.188, 17.484], [0.306, 3.601, 23.083], [2.004, 1.041, 19.814], [5.555, 2.312, 23.448], [3.571, 1.121, 17.66], [0.306, -0.182, 21.688], [0.308, 5.067, 21.69], [2.054, 2.312, 23.453], [9.058, 6.186, 21.976], [3.797, 7.597, 21.494], [9.22, 9.17, 19.646], [3.805, 5.071, 21.689], [9.045, 6.578, 19.825], [3.353, 8.985, 16.769], [-0.09, 4.177, 18.579], [3.38, 1.519, 14.055], [1.088, 1.06, 15.068], [7.62, 0.968, 13.762], [7.231, 6.554, 17.858], [8.185, 5.276, 12.377], [9.075, 0.125, 17.884], [9.585, 5.365, 14.19], [2.719, 5.31, 13.849], [5.744, -0.288, 16.771], [3.84, 6.876, 14.943], [5.675, 7.457, 11.896], [10.208, 2.798, 11.434], [9.737, 0.623, 13.098], [7.359, 1.376, 17.759], [0.515, 1.436, 17.687], [0.235, 9.081, 11.592], [2.045, 6.816, 16.879]]}, "run_times": ["melt and quench of 2 cells with the learned potential PET-MAD, 64 runs (162 atoms): 2,030 to 5,521 s each on 4 vCPUs (AMD EPYC, Intel Xeon).", "r²SCAN relaxation in VASP, 128 runs (162 atoms): 865 to 6,816 s each on 16 vCPUs (AMD EPYC, Intel Xeon).", "HSE06 single point in VASP, 4 runs (162 atoms): 1,138 to 2,024 s each on 16 vCPUs (AMD EPYC, Intel Xeon)."]}